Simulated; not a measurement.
{"material": "amorphous Ge₄₄As₂₆Se₂₀Te₁₀", "family": "selector and phase-change alloys", "design": {"base": "Ge", "second": "Te", "second_percent": 10, "third": "Se", "third_percent": 20, "fourth": "As", "fourth_percent": 26}, "nominal_atomic_percent": {"As": 26.0, "Ge": 44.0, "Se": 20.0, "Te": 10.0}, "method": "One cell of this glass, which learned potentials quenched from the melt and DFT then relaxed. One cell's values scatter about the glass's. The melts were cooled under a load, which was chosen to bring six trial glasses near their measured densities. So fast a quench leaves more disorder than a real glass has, and the composition may really crystallise or unmix. The cells were relaxed in r²SCAN+rVV10 at one k-point, without spin, first by VASP and then more tightly by our DFT code, which moved this cell's atoms by up to 0.20 Å. The density, the neighbours, the spectrum and HSE06's levels are our DFT code's, of the cells as it left them. The moduli, the formation energy and any dielectric constant are VASP's, of the cells as VASP had left them. A cell counts as relaxed if no force is over 0.15 eV/Å. A learned potential proposes how the ions follow a strain or a field, and directions in which it slides are pinned. That can leave one cell's modulus a fifth too high. The moduli are Voigt's averages, an upper bound. Neighbours are counted within 0.4 Å of the sum of their covalent radii but not across four-membered rings, and their means are over the atoms. The mean bond length averages each kind of bond's median. The formation energy is from the elements' crystals and molecules, whose runs had their own cutoff and k-meshes, with no correction. The electrons' responses are plain r²SCAN's. The spectrum is our DFT code's, of independent electrons on a 2×2×2 mesh, with the empty bands raised by HSE06's shift. Tauc's line is fitted where α is 100,000 to 400,000 per cm. The index is at 1550 nm, from that spectrum alone. The index leaves out the defects' absorption, below the Tauc gap or under 0.25 eV in r²SCAN. A nearly gapless cell's index can be a fifth from the others'. In plain r²SCAN this cell's gap is 0.27 eV at Γ, but 0.19 eV on the spectrum's mesh, so a gap at Γ overstates its band gap.", "check_against_measurements": {"summary": "Against measurements on chalcogenide films and glasses, this method's mean error, and its root-mean-square error in a change, were: density 3% low and 4% (32 cases, and 1 with no value); Young's modulus 14% low and 20% (32 cases); index 7% high and 11% (18 cases); dielectric constant κ 4% high and 24% (8 cases, and 2 with no value); Tauc gap 22% low and 29% (27 cases). Over amorphous materials of all sorts, they were 1% high and 2% for 50 bond lengths, and 1% high and 13% for 53 coordination numbers. Between like materials the Tauc gap did no better than predicting no change. There were too few cases to judge dielectric constant κ. No formation energy or thermal conductivity was compared. The check didn't have our DFT code's relaxation, spectra and levels, so the errors with those are untested.", "properties": {"density": {"bar": "met", "least_change_taken_as_resolved": "10%"}, "Young's modulus": {"bar": "missed, with an error in a change of 20%, against a bar of 13% and 44% for predicting no change", "least_change_taken_as_resolved": "22%"}, "refractive index": {"bar": "missed, with an error in a change of 11%, against a bar of 3.5% and 22% for predicting no change", "least_change_taken_as_resolved": "13%"}, "mean bond length": {"bar": "missed, with an error in a change of 2.7% among films, against a bar of 2% and 22% for predicting no change", "least_change_taken_as_resolved": "4%"}, "mean coordination number": {"bar": "missed, with an error in a change of 13% (15% among films), against a bar of 10% and 69% for predicting no change", "least_change_taken_as_resolved": "17%"}}, "failed": {"Tauc gap, between like materials": "an error in a change of 29%, against a bar of 9% and 24% for predicting no change"}}, "atoms_in_the_cell": {"As": 26, "Ge": 44, "Se": 20, "Te": 10}, "density_g_per_cm3": 4.988, "youngs_modulus_gpa": null, "mean_coordination": 3.14, "mean_bond_length_angstrom": 2.491, "formation_energy_ev_per_atom": 0.026, "refractive_index": 4.164, "tauc_gap_ev": 0.483, "bulk_modulus_gpa": null, "shear_modulus_gpa": null, "hse06_gap_between_levels_at_gamma_ev": 0.476, "failures": ["It gave no response to a field. As VASP had left it, its gap in r²SCAN is under 0.25 eV on the spectrum's finer mesh, which is too narrow for a finite field, and its response is left out."], "structure_from_the_learned_potential": {"cubic_cell_side_angstrom": 13.874, "positions_angstrom": {"As": [[7.086, 2.696, 12.209], [7.401, 9.01, 2.368], [6.837, 7.539, 5.516], [12.653, 4.393, 6.532], [3.867, 8.684, 2.941], [12.281, 8.329, 7.088], [2.507, 5.825, 1.652], [11.17, 5.218, 4.715], [4.53, 13.414, 4.903], [5.501, 7.824, 1.268], [12.643, 10.251, 12.296], [4.964, 11.263, 7.993], [8.792, 10.011, 13.26], [10.05, 9.507, 3.857], [8.858, 8.938, 5.961], [10.838, 13.259, 0.661], [1.792, 11.463, 0.37], [0.047, 8.303, 3.337], [7.676, 0.256, 12.427], [13.848, 11.878, 7.704], [12.773, 9.487, 9.95], [3.486, 6.458, 3.863], [12.716, 6.14, 2.948], [3.778, 4.408, 10.809], [5.066, 11.189, 11.105], [7.342, 2.795, 9.751]], "Ge": [[1.445, 0.836, 4.631], [13.189, 11.708, 5.355], [0.517, 12.001, 12.274], [5.837, 9.294, 4.208], [11.196, 4.149, 1.519], [4.215, 9.62, 12.948], [5.512, 7.639, 7.627], [5.468, 13.035, 12.658], [9.999, 11.883, 10.124], [10.395, 7.09, 6.137], [13.679, 1.009, 2.754], [9.634, 11.897, 4.189], [1.528, 7.437, 5.066], [7.228, 10.004, 11.409], [5.924, 4.818, 9.595], [12.356, 9.421, 4.883], [3.514, 9.208, 8.079], [6.263, 5.401, 1.703], [1.511, 9.564, 9.871], [7.422, 11.095, 1.1], [0.241, 12.57, 1.902], [3.679, 13.337, 7.272], [4.24, 4.039, 1.184], [9.801, 3.587, 10.098], [5.784, 3.728, 5.099], [8.186, 4.79, 0.056], [12.672, 0.823, 10.288], [6.856, 0.376, 4.987], [0.511, 9.148, 0.123], [1.189, 0.094, 7.081], [10.504, 11.649, 12.575], [3.081, 2.091, 10.079], [0.03, 6.493, 6.786], [11.353, 5.315, 13.191], [0.776, 4.573, 2.8], [8.818, 12.82, 2.094], [12.696, 6.919, 10.085], [11.318, 5.034, 8.672], [3.63, 2.204, 4.481], [7.103, 7.058, 9.487], [5.602, 11.28, 5.613], [11.408, 13.388, 4.977], [11.817, 12.947, 8.711], [4.686, 3.156, 12.703]], "Se": [[7.366, 2.286, 6.287], [9.456, 5.474, 11.65], [11.025, 2.075, 11.515], [4.663, 1.311, 8.47], [11.97, 11.451, 1.854], [13.28, 6.384, 12.379], [5.273, 12.134, 1.002], [13.602, 0.353, 12.441], [7.942, 12.247, 5.97], [9.232, 5.734, 7.698], [2.101, 8.524, 12.051], [3.929, 1.886, 2.118], [7.472, 4.752, 3.633], [1.62, 3.67, 4.883], [1.327, 11.996, 4.024], [1.918, 11.991, 10.388], [9.344, 2.789, 0.695], [2.368, 9.495, 5.971], [7.695, 0.909, 2.805], [11.399, 1.281, 3.36]], "Te": [[0.622, 2.135, 8.732], [4.652, 5.106, 7.239], [3.373, 0.841, 12.539], [10.754, 0.826, 7.112], [0.155, 2.825, 0.951], [9.826, 6.733, 1.077], [7.967, 13.498, 9.894], [1.201, 6.282, 9.073], [8.931, 9.525, 9.469], [5.999, 7.712, 11.851]]}}, "structure_relaxed_by_dft": {"cubic_cell_side_angstrom": 13.861, "positions_angstrom": {"As": [[6.975, 2.705, 12.228], [7.386, 8.832, 2.405], [6.672, 7.564, 5.63], [12.477, 4.388, 6.214], [3.854, 8.636, 2.875], [12.14, 8.244, 7.115], [2.476, 5.778, 1.646], [10.984, 5.358, 4.526], [4.508, 13.453, 4.877], [5.475, 7.74, 1.198], [12.833, 10.318, 12.257], [4.857, 11.341, 7.938], [9.007, 9.92, 13.331], [9.906, 9.536, 3.997], [8.686, 8.975, 6.117], [10.883, 13.252, 0.691], [1.874, 11.474, 0.417], [13.762, 8.419, 3.333], [7.86, 0.341, 12.458], [13.816, 11.973, 7.709], [13.037, 9.577, 9.938], [3.375, 6.464, 3.862], [12.562, 6.259, 2.827], [3.649, 4.313, 10.843], [5.376, 11.209, 11.14], [7.191, 2.778, 9.835]], "Ge": [[1.495, 0.892, 4.58], [13.087, 11.715, 5.401], [0.69, 12.087, 12.24], [5.772, 9.286, 4.201], [11.224, 4.133, 1.489], [4.425, 9.596, 12.941], [5.345, 7.574, 7.762], [5.711, 13.002, 12.771], [10.089, 11.949, 10.223], [10.22, 7.083, 6.162], [13.685, 0.98, 2.73], [9.604, 11.93, 4.285], [1.374, 7.43, 5.006], [7.479, 9.949, 11.452], [5.772, 4.798, 9.665], [12.227, 9.435, 4.969], [3.453, 9.262, 8.027], [6.286, 5.32, 1.614], [1.692, 9.63, 9.905], [7.602, 10.953, 1.184], [0.23, 12.506, 1.899], [3.571, 13.45, 7.239], [4.216, 3.975, 1.231], [9.761, 3.356, 9.996], [5.793, 3.866, 4.964], [8.21, 4.596, 13.797], [12.73, 0.922, 10.224], [6.805, 0.447, 4.973], [0.717, 9.133, 0.036], [1.073, 0.212, 6.976], [10.613, 11.645, 12.631], [2.837, 1.918, 10.14], [13.75, 6.424, 6.696], [11.36, 5.364, 13.155], [0.662, 4.63, 2.807], [8.858, 12.798, 2.151], [12.564, 7.016, 10.025], [11.33, 4.82, 8.551], [3.676, 2.302, 4.544], [7.072, 6.951, 9.476], [5.543, 11.312, 5.563], [11.364, 13.429, 5.062], [11.831, 12.997, 8.767], [4.568, 3.088, 12.737]], "Se": [[7.351, 2.377, 6.205], [9.477, 5.304, 11.563], [11.048, 1.982, 11.539], [4.526, 1.423, 8.403], [11.951, 11.385, 1.863], [13.301, 6.323, 12.282], [5.457, 11.968, 1.059], [13.824, 0.473, 12.317], [7.851, 12.293, 5.986], [9.178, 5.56, 7.652], [2.324, 8.49, 11.976], [3.842, 1.847, 2.174], [7.566, 4.887, 3.537], [1.513, 3.623, 4.859], [1.228, 11.94, 4.06], [2.153, 11.995, 10.383], [9.475, 2.673, 0.617], [2.268, 9.468, 5.961], [7.639, 0.89, 2.761], [11.41, 1.264, 3.39]], "Te": [[0.368, 2.283, 8.478], [4.52, 5.019, 7.272], [3.591, 0.641, 12.759], [10.525, 0.765, 7.194], [0.018, 2.859, 0.951], [9.719, 6.699, 0.975], [8.021, 13.525, 9.919], [1.087, 6.267, 8.977], [9.278, 9.544, 9.561], [6.227, 7.699, 11.896]]}}, "structure_as_vasp_had_left_it": {"cubic_cell_side_angstrom": 13.869, "positions_angstrom": {"As": [[7.024, 2.694, 12.223], [7.335, 8.868, 2.378], [6.655, 7.575, 5.615], [12.462, 4.366, 6.191], [3.808, 8.664, 2.882], [12.11, 8.229, 7.132], [2.472, 5.772, 1.631], [10.97, 5.35, 4.507], [4.5, 13.487, 4.902], [5.411, 7.771, 1.178], [12.855, 10.317, 12.287], [4.85, 11.369, 7.955], [9.033, 9.937, 13.381], [9.881, 9.534, 3.992], [8.669, 8.981, 6.12], [10.888, 13.27, 0.698], [1.88, 11.505, 0.455], [13.748, 8.43, 3.342], [7.885, 0.317, 12.444], [13.825, 11.959, 7.728], [13.095, 9.575, 9.972], [3.359, 6.473, 3.854], [12.556, 6.265, 2.818], [3.791, 4.45, 10.873], [5.426, 11.167, 11.131], [7.25, 2.758, 9.821]], "Ge": [[1.488, 0.877, 4.586], [13.082, 11.708, 5.418], [0.705, 12.089, 12.27], [5.739, 9.307, 4.199], [11.238, 4.123, 1.493], [4.488, 9.57, 12.954], [5.367, 7.581, 7.765], [5.721, 13.012, 12.722], [10.099, 11.894, 10.215], [10.193, 7.073, 6.149], [13.678, 0.975, 2.744], [9.592, 11.935, 4.284], [1.353, 7.427, 5.016], [7.524, 9.902, 11.486], [5.899, 4.824, 9.64], [12.204, 9.429, 4.982], [3.472, 9.267, 8.05], [6.291, 5.331, 1.603], [1.734, 9.618, 9.953], [7.576, 11.001, 1.171], [0.209, 12.508, 1.919], [3.55, 13.484, 7.264], [4.224, 3.96, 1.237], [9.795, 3.356, 10.001], [5.792, 3.881, 4.957], [8.223, 4.592, 13.793], [12.731, 0.897, 10.228], [6.805, 0.458, 4.993], [0.738, 9.151, 0.086], [1.05, 0.201, 6.983], [10.626, 11.662, 12.633], [2.844, 2.097, 10.155], [13.73, 6.411, 6.703], [11.376, 5.383, 13.181], [0.655, 4.635, 2.803], [8.846, 12.829, 2.154], [12.56, 7.025, 10.062], [11.318, 4.827, 8.53], [3.677, 2.287, 4.505], [7.164, 7.007, 9.44], [5.524, 11.331, 5.576], [11.359, 13.425, 5.074], [11.83, 12.974, 8.776], [4.623, 3.115, 12.738]], "Se": [[7.356, 2.393, 6.214], [9.51, 5.307, 11.564], [11.066, 1.977, 11.549], [4.491, 1.476, 8.41], [11.938, 11.386, 1.867], [13.329, 6.327, 12.32], [5.431, 12.026, 1.017], [13.84, 0.467, 12.32], [7.842, 12.297, 5.996], [9.142, 5.523, 7.618], [2.359, 8.485, 12.041], [3.791, 1.817, 2.128], [7.561, 4.938, 3.545], [1.51, 3.62, 4.85], [1.218, 11.93, 4.075], [2.2, 11.977, 10.428], [9.493, 2.666, 0.613], [2.265, 9.459, 5.989], [7.636, 0.917, 2.779], [11.403, 1.264, 3.409]], "Te": [[0.33, 2.269, 8.473], [4.54, 5.022, 7.295], [3.597, 0.671, 12.627], [10.503, 0.735, 7.212], [13.867, 2.85, 0.956], [9.708, 6.71, 0.975], [8.05, 13.502, 9.9], [1.07, 6.258, 8.983], [9.294, 9.459, 9.584], [6.255, 7.649, 11.898]]}}, "electronic_dielectric_constant": null, "notes_on_the_results": {"why_null": "Values of youngs_modulus_gpa, bulk_modulus_gpa and shear_modulus_gpa that aren't known to be sound are left out."}, "run_times": ["melt and quench on a learned NEP in LAMMPS, and an anneal on PET-MAD-S 1.6, 6 runs (100 atoms): 1,473 to 1,589 s each on 4 vCPUs (AMD EPYC).", "r²SCAN+rVV10 relaxation in our DFT code, 6 runs (100 atoms): 62 to 274 s each on 8 vCPUs (AMD EPYC).", "r²SCAN optical spectrum and HSE06 levels in our DFT code, 6 runs (100 atoms): 157 to 441 s each on 16 vCPUs (AMD EPYC, Intel Xeon)."]}